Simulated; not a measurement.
{"formula": "NaPu4O12", "space_group": "P-1", "property": "orbital make-up of the electronic states", "method": {"name": "r²SCAN+U (U = 1 eV on Pu), with Löwdin's projections of the states", "program": "dft", "known_error": "We haven't tested it with a U on an f shell, and without a U another choice of orbitals often changes a share by 10 to 60% of itself, and typically moves a centre by 0.1 eV, or by 0.3 for an early metal's d and 0.7 for a metal's p."}, "notes": ["The DFT code projects the states on free atoms' orbitals, made orthogonal by Löwdin's method, and our own script averages over energy, so counts and shares are approximate.", "A shell's centre is the mean energy of the middle 80% of its filled states, over all its element's atoms, and its marks are the means around their 10% and 90% points. Its count includes its share of the bonds, so a formally empty shell has one too.", "What a shell has below the lowest energy that is counted, as in the 2s bands of N, O and F, is left out, so its count can be short.", "Energies are from the valence-band top, and states are counted down to −12 eV. A shell may have gaps between its marks, so its centre is a mean and needn't be a level. Weight in a distant band can pull a mark far out, and the centre too.", "The U lowers the filled states of the shell that it acts on and raises the empty ones, so these figures depend on its size.", "In reality the 5f states of Pu are much changed by spin–orbit coupling and by correlation, which are left out, so their figures are only a rough guide.", "The shares of the highest filled and the lowest empty state are means over any states that are degenerate with them. Those within 0.3 eV can differ, since a flatter band nearby can outweigh that state.", "The rest of the states lies in shells that aren't named, such as most elements' outer s, or in no orbital, as between the atoms. Most metals' empty p shells aren't projected on, so their neighbours' counts and shares take in part of that weight.", "The d shell of Pu is wide enough to take in part of the neighbours' states, so its weight in the filled states can be too high.", "The remaining notes are on the crystal's structure and ground state.", "With spin–orbit coupling a gap in r²SCAN+U is usually too narrow, so it needn't be nearer the real one than the gap without.", "r²SCAN+U can choose the wrong magnetic order, or give one to a crystal that really has none.", "With a U, an order of the f orbitals can distort a crystal far more than it really does."], "caution": "The crystal's structure or ground state is in some doubt; see the notes after the results.", "values": {"filled_shells": {"Pu 6d": {"electrons_per_atom": 1.4, "centre_eV": -4.05, "lower_mark_eV": -5.1, "upper_mark_eV": -2.6}, "Pu 5f": {"electrons_per_atom": 4.8, "centre_eV": -2.07, "lower_mark_eV": -4.0, "upper_mark_eV": -0.6}, "O 2p": {"electrons_per_atom": 4.4, "centre_eV": -3.25, "lower_mark_eV": -4.8, "upper_mark_eV": -1.5}}, "shares_within_0.3_eV_of_the_valence_band_top_percent": {"Pu 5f": 52, "O 2p": 42, "Pu 6d": 1, "the rest": 4}, "shares_within_0.3_eV_of_the_conduction_band_bottom_percent": {"Pu 5f": 78, "O 2p": 18, "Pu 6d": 1, "the rest": 3}, "shares_of_the_highest_filled_state_percent": {"Pu 5f": 51, "O 2p": 43, "the rest": 5}, "shares_of_the_lowest_empty_state_percent": {"Pu 5f": 79, "O 2p": 18, "the rest": 4}, "other_spins_edge_below_the_valence_band_top_eV": 0.84, "other_spins_edge_above_the_conduction_band_bottom_eV": 0.07, "top_and_bottom_have_opposite_spins": false}, "structure": {"cell": {"a": 6.801, "b": 7.15, "c": 7.22, "alpha": 110.08, "beta": 108, "gamma": 108.05}, "sites": [["Na", "1a", 0, 0, 0], ["Pu", "1b", 0, 0, 0.5], ["Pu", "1c", 0, 0.5, 0], ["Pu", "1d", 0.5, 0, 0], ["Pu", "1h", 0.5, 0.5, 0.5], ["O", "2i", 0.0788, 0.829, 0.3058], ["O", "2i", 0.1641, 0.4109, 0.186], ["O", "2i", 0.2112, 0.9684, 0.7927], ["O", "2i", 0.2703, 0.6685, 0.0053], ["O", "2i", 0.3043, 0.3321, 0.5737], ["O", "2i", 0.4574, 0.1702, 0.2432]], "relaxed_in": "r²SCAN+U (U = 1 eV on Pu)", "starting_structure": "a calculated one from the Alexandria database"}, "ground_state": {"method": "r²SCAN+U", "program": "dft", "energy_above_hull_meV_per_atom": 149, "magnetic_order": "ferrimagnetic"}, "notes_on_the_results": {"notes": ["The remaining notes are on the crystal's structure and ground state.", "The crystal's relaxation began in space group Immm with 17 atoms in the primitive cell, and didn't keep that symmetry.", "The ground state's moments on plutonium are the spins alone, without the orbital moments that spin–orbit coupling brings. The real moments on plutonium, and their order, may be quite different, or they may vanish.", "The electrons with a U may settle in several states, and this is the lowest that a search found in this cell."]}, "run_times": {"this_property": ["r²SCAN+U single point with density of states (17 atoms, 100 k-points, 900-point k-mesh for the density of states, spin-polarised): 5.8 min on 16 vCPUs (Intel Xeon)."]}}